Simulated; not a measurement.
{"formula": "MnPt2Sn4", "space_group": "R-3m", "property": "magnetic moments under pressure", "method": {"name": "r²SCAN, from cells of slightly less and more volume with the shape and atoms relaxed, at 0 K", "program": "dft", "known_error": "In our tests of r²SCAN on three strongly magnetic metals, the net moment's fall with pressure was within 12% of the measured one in two of them, but three times too small in YFe₂, and in 29 crystals whose d ln m/d ln V was 1 or more, another meta-GGA found no magnetic order in half, and typically differed by a factor of two in the rest."}, "notes": ["The values leave out spin–orbit coupling.", "The remaining notes are on the crystal's structure and ground state.", "r²SCAN puts grey tin, the reference for Sn, about 0.1 eV per atom too far below white tin, the metal (against the real difference in Mehl et al., arXiv:2010.07168). So a metal's formation energy can be about 0.1 eV too high for each Sn atom, as our fit to measured intermetallics also finds, with a wide scatter. That changes its energy above the hull only where elemental Sn is a competing phase.", "r²SCAN can give a metal moments that are too large, or that the real one lacks, and can choose the wrong order."], "values": {"log_moment_slope_with_log_volume": 0.57, "hydrostatic_bulk_modulus_GPa": 94.5}, "structure": {"cell": {"a": 4.37, "c": 27.448}, "sites": [["Mn", "3a", 0, 0, 0], ["Pt", "6c", 0, 0, 0.0965], ["Sn", "6c", 0, 0, 0.2011], ["Sn", "6c", 0, 0, 0.3851]], "relaxed_in": "r²SCAN", "starting_structure": "a calculated one from the Alexandria database"}, "ground_state": {"method": "r²SCAN", "program": "dft", "energy_above_hull_meV_per_atom": 3, "magnetic_order": "antiferromagnetic"}, "notes_on_the_results": {"notes": ["With 2% less and more volume (steps of 0.02 in ln V), and the shape and atoms relaxed, in the same magnetic order, the pressure changes by +2.00 and −1.78 GPa, which is a bulk modulus of 94.5 GPa. Each 1% of volume changes a by 0.36% and c by 0.29%.", "The integral of the spin density's size, which is 0.69 μB per atom, changes by −1.15% when squeezed and by +1.11% when stretched, so d ln m/d ln V is 0.57."]}, "run_times": {"this_property": ["r²SCAN relaxation in a fixed cell, 5 runs (14 atoms, 361 k-points, spin-polarised): from 19 s (2 steps) to 46 s (3 steps) on 16 vCPUs, summing to 3.0 min."]}}